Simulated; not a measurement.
{"formula": "CaLaMg", "space_group": "P4/nmm", "property": "relaxed structure and formation energy", "method": {"name": "r²SCAN", "program": "dft", "known_error": "On alloys and other crystals with few anions or none in our tests, it missed measured formation enthalpies by 0.05 eV per atom and volumes by 1.5% on average. Its competing phases and elements may have used any of our builds. Put on one zero, their energies agreed within 0.13 meV per atom in nine of ten, but about one magnetic run in fifty ended in another state."}, "notes": ["A learned potential took the relaxation's first steps, and DFT finished it. No distortion of lower symmetry was looked for, except any that an order of spins or orbitals brings, so the crystal may be unstable against one.", "The hull is built from a list of measured and predicted phases of these elements, in the same method. Most of those were relaxed by a learned potential and then loosely by DFT, which in a few left the potential's cell as it was.", "The states at the Fermi level are averaged over about 0.1 eV.", "The formation energy is relative to fcc Ca, double hcp La and hcp Mg.", "Our list of phases has no other structure of this formula, so none was compared."], "caution": "Some of these results are doubtful; see the notes after them.", "values": {"formation_energy_eV_per_atom": -0.059, "energy_above_hull_meV_per_atom": 25, "cohesive_energy_eV_per_atom": 2.63, "band_gap_eV": 0.0, "states_at_fermi_level_per_eV_per_atom": 0.82, "unenhanced_sommerfeld_coefficient_mJ_per_K2_per_mol_of_atoms": 1.94, "density_g_per_cm3": 3.27, "volume_Å3_per_atom": 34.43, "magnetic_order": "ferromagnetic", "kind_of_order_is_decided_in_this_method": false, "net_moment_μB_per_formula_unit": 0.18, "dimensions_of_bonding": 3, "is_polar": false, "nearest_neighbours_Å": {"Ca–Mg": 3.43, "La–Mg": 3.44}, "neighbours": {"Ca": "4 Mg at 3.43 Å, 8 Ca (4 at 3.93 and 4 at 3.98 Å) and 1 La at 3.95 Å", "La": "4 Mg at 3.44 Å, 8 La (4 at 3.71 and 4 at 3.98 Å) and 1 Ca at 3.95 Å", "Mg": "4 Ca at 3.43 Å and 4 La at 3.44 Å"}, "shortest_distances_of_other_pairs_Å": {"Mg–Mg": 3.98}, "lowest_mixture_of_other_formulas": [{"formula": "CaLaMg2", "space_group": "Fm-3m", "share_of_atoms": 0.571, "formation_energy_eV_per_atom": -0.12, "structure_is_from": "the Materials Project"}, {"formula": "La4Mg", "space_group": "I4/mmm", "share_of_atoms": 0.238, "formation_energy_eV_per_atom": -0.065, "structure_is_from": "the Materials Project"}, {"formula": "Ca", "share_of_atoms": 0.191}], "energy_above_that_mixture_meV_per_atom": 25}, "structure": {"origin_choice": 2, "cell": {"a": 3.976, "c": 13.065}, "sites": [["Ca", "2c", 0.25, 0.25, 0.1052], ["La", "2c", 0.25, 0.25, 0.4074], ["Mg", "2c", 0.25, 0.25, 0.7448]], "relaxed_in": "r²SCAN", "before_relaxation": {"source": "a calculated one from the Alexandria database", "space_group": "P4/nmm", "origin_choice": 2, "cell": {"a": 3.908, "c": 13.336}, "sites": [["Ca", "2c", 0.25, 0.25, 0.1039], ["La", "2c", 0.25, 0.25, 0.4095], ["Mg", "2c", 0.25, 0.25, 0.7453]]}}, "notes_on_the_results": {"notes": ["Another state ties with parallel spins, which are shown by convention.", "The magnetic order is undecided, since the lowest states are too close to rank with confidence. DFT often gives a metal weak moments that the real one lacks, so this one's may not be real."]}, "run_times": {"relaxation_and_ground_state": ["The learned potential PET-MAD, first guess at the structure, which DFT may not use (6 atoms): 13 s on 4 vCPUs (Intel Xeon).", "r²SCAN single point, 14 runs: from 6 s (6 atoms, 243 k-points, light settings) to 41 s (6 atoms, 484 k-points, spin-polarised) on 4 vCPUs (AMD EPYC), summing to 5.1 min.", "r²SCAN single point, 3 runs (12 atoms, spin-polarised): from 9 s (100 k-points, light settings) to 23 s (242 k-points) on 16 vCPUs (AMD EPYC), summing to 53 s.", "r²SCAN relaxation (6 atoms, 196 k-points, 6 steps): 24 s on 4 vCPUs (AMD EPYC).", "r²SCAN single point with band energies (6 atoms, 484 k-points, bands at 123 k-points, spin-polarised): 21 s on 16 vCPUs (AMD EPYC).", "Together these used 43 vCPU-minutes."]}}